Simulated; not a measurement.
{"formula": "SrPd3Hf4O12", "space_group": "Im-3", "property": "elastic stiffness", "method": {"name": "r²SCAN, from the stresses under strains of about 1% with the atoms relaxed, at 0 K", "program": "dft", "known_error": "In our tests of r²SCAN on semiconductors and insulators without moments, the bulk modulus was typically 6% from the measured one (167 crystals), and the shear modulus 4%, mostly too high (57)."}, "notes": ["The constants are the independent ones, in Voigt's notation.", "The first three moduli are a polycrystal's, as Hill's means of Reuss's and Voigt's bounds, and they give the sound speeds and the Debye temperature. The hydrostatic bulk modulus is a single crystal's, in the limit of zero pressure. The minimum conductivity is Cahill's estimate of what vibrations alone would carry in the same solid fully disordered, at high temperature, and isn't the crystal's.", "An elastically stable crystal can still have unstable vibrations.", "The values leave out spin–orbit coupling.", "The remaining notes are on the crystal's structure and ground state.", "In our tests on compounds of Rh, Ir, Pd, Pt or Au with oxygen or a halogen, the gap in r²SCAN was typically 30 to 50% narrower than HSE06's, which may itself be too wide."], "values": {"bulk_modulus_GPa": 217, "shear_modulus_GPa": 99.8, "young_modulus_GPa": 260, "poisson_ratio": 0.3, "elastically_stable": true, "elastic_constants_GPa": {"C11": 382, "C12": 134, "C44": 86.2}, "density_g_per_cm3": 9.02, "hydrostatic_bulk_modulus_GPa": 217, "bulk_modulus_bounds_GPa": [217, 217], "shear_modulus_bounds_GPa": [98.2, 101], "universal_anisotropy_index": 0.16, "bulk_over_shear_modulus": 2.18, "young_moduli_along_x_y_z_GPa": [313, 313, 313], "linear_compressibilities_along_x_y_z_per_TPa": [1.54, 1.54, 1.54], "longitudinal_sound_speed_km_per_s": 6.23, "transverse_sound_speed_km_per_s": 3.33, "mean_sound_speed_km_per_s": 3.72, "debye_temperature_K": 482, "minimum_lattice_thermal_conductivity_W_per_m_K": 1.4}, "structure": {"cell": {"a": 7.849}, "sites": [["Sr", "2a", 0, 0, 0], ["Pd", "6b", 0, 0.5, 0.5], ["Hf", "8c", 0.25, 0.25, 0.25], ["O", "24g", 0, 0.1715, 0.3007]], "relaxed_in": "r²SCAN", "starting_structure": "a calculated one from the Alexandria database"}, "ground_state": {"method": "r²SCAN", "program": "dft", "energy_above_hull_meV_per_atom": 83, "magnetic_order": "none"}, "run_times": {"this_property": ["r²SCAN relaxation in a fixed cell for the elastic constants, 2 runs (20 atoms, 5×5×5 k-mesh, 4 steps): 27 to 36 s each on 16 vCPUs (Intel Xeon)."]}}